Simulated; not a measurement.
{"material": "amorphous Si₆₃N₃₇ at 2.482 g/cm³", "nominal_atomic_percent": {"N": 37.0, "Si": 63.0}, "how_its_cells_were_made": "Learned potentials (NEPs) cooled 6 melts of about 100 atoms (starting temperature 3300 to 3900 K) at 5.8 to 25 K/ps, at the stated density. Of several coolings of each, the amorphous one of lowest energy was annealed by the learned potential PET-MAD. The amorphous ones were 6 from NEP89. VASP, in r²SCAN+rVV10 without spin, then relaxed each glass's atoms at 0 K. Springs hindered gas molecules from forming while it was hot. The density is an input. So fast a quench leaves far more dangling bonds than a real film has, and the composition may really crystallise or unmix.", "cells": 6, "density": {"method": "It's an input.", "g_per_cm3": 2.48}, "pressure": {"method": "The static pressure at that density, in r²SCAN+rVV10 by our DFT code.", "known_error": "It was within 1.5 GPa of VASP's in 19 films. It depends on the quench, and isn't a prediction of a deposited film's stress.", "gpa": -3.9}, "thermal_conductivity": {"method": "Calculated by the harmonic theory of Allen and Feldman, in r²SCAN+rVV10 without spin, by our plane-wave PAW DFT code. That relaxed each cell's atoms again at its volume, to 0.003 eV/Å, and found its force constants by perturbation theory, at 500 eV and the k-point (¼, ¼, ¼). They were interpolated to 4×4×4 wavevectors, with the long-ranged forces of the Born charges. Those forces are left out in cells 1, 4 and 5, where the filled and empty levels at that k-point, which may be a defect's, lie within 0.5 eV, and the levels there are smeared by 0.05 eV. A mode's diffusivity sums its couplings to the others by the heat flux, and we gave that sum's delta function a Gaussian's standard deviation of 1.4 meV, which is four spacings of the lower half of the modes. The modes have Bose–Einstein statistics, and the structure is frozen at every temperature. Anharmonicity, the long free paths of sound waves, any electrons' heat and a film's interfaces are left out.", "known_error": "It failed its check, and can read far too low. For 17 films of silicon nitride, silicon and carbon at room temperature, it gave a median 0.7 of the measured value, and 0.4 to 1.0 for eight in ten. It told them apart no better than one constant does. Hydrogenated silicon came out at a third of the measured value, and a bulk diamond-like carbon at under a tenth. Three carbon films read 0.8 to 1.5 at room temperature, and 0.4 to 0.9 at 100 K.", "numerical_tests": "In tests on ten networks' cells, more k-points moved the value at 300 K by 1% or less, and the Born charges' forces by up to 3%. Twice the atoms raised silicon's by 11%. VASP's force constants, with our own sum, agreed within about 1% in one cell.", "cautions": ["Some of these results are doubtful; see the notes after them."], "at_300_k_w_per_m_k": 0.892, "its_standard_error_over_the_cells": 0.003, "by_cell_at_300_k_w_per_m_k": {"1": 0.89, "2": 0.888, "3": 0.895, "4": 0.894, "5": 0.903, "6": 0.884}, "thermal_diffusivity_at_300_k_mm2_per_s": 0.502, "by_temperature_w_per_m_k": {"100 K": 0.419, "150 K": 0.615, "200 K": 0.746, "250 K": 0.833, "300 K": 0.892, "400 K": 0.966, "500 K": 1.01, "600 K": 1.03}, "notes_on_the_results": {"cautions": ["In every cell, halving or doubling the Gaussian changes the value at 100 K by 11 to 17%."]}}, "minimum_thermal_conductivity": {"method": "Cahill and Pohl's formula, for comparison, with the speeds of sound from Voigt's averages of VASP's r²SCAN+rVV10 elastic constants. For those a learned potential proposed how the ions follow a strain.", "known_error": "For 17 films, the value at 300 K was a median 0.75 of the measured one, and 0.55 to 1.5 for eight in ten. It told them apart no better than one constant does.", "longitudinal_and_transverse_speeds_km_per_s": [8.49, 5.09], "at_300_k_w_per_m_k": 1.3, "at_high_temperature_w_per_m_k": 1.7}, "thermodynamics": {"method": "Our harmonic sums over the same r²SCAN+rVV10 modes of our DFT code, at constant volume.", "known_error": "They weren't checked against measurements. They leave out anharmonicity, expansion, the glass transition and the configurational entropy.", "heat_capacity_j_per_g_k": {"100 K": 0.22, "150 K": 0.384, "200 K": 0.521, "250 K": 0.631, "300 K": 0.717, "400 K": 0.837, "500 K": 0.91, "600 K": 0.957}, "vibrational_entropy_at_300_k_j_per_k_and_mole_of_atoms": 14.0, "zero_point_energy_mev_per_atom": 88.9}, "vibrations": {"method": "Our sums over the same harmonic r²SCAN+rVV10 modes and Allen–Feldman diffusivities of our DFT code, with the cells pooled. A participation ratio is 1 where all atoms share a mode's energy equally.", "known_error": "They weren't checked against measurements. In four cells of various glasses, VASP's wavenumbers agreed within about 5 cm⁻¹ (root mean square). So small a cell describes the lowest band poorly, and overstates a localised mode's participation ratio.", "columns": ["per cent of the modes", "their mean diffusivity in mm²/s", "per cent of the conductivity at 300 K", "their mean participation ratio at Γ", "per cent of the infrared intensity at Γ, by the Born charges of cells 2, 3 and 6"], "by_wavenumber_per_cm": {"0 to 100": [2.0, 2.081, 12.3, 0.13, 0.1], "100 to 200": [13.0, 0.724, 27.2, 0.38, 0.7], "200 to 300": [14.8, 0.629, 25.0, 0.5, 1.3], "300 to 400": [16.5, 0.49, 19.5, 0.47, 2.7], "400 to 500": [15.4, 0.287, 9.3, 0.39, 5.5], "500 to 600": [8.8, 0.213, 3.3, 0.28, 4.6], "600 to 700": [5.8, 0.145, 1.2, 0.22, 5.2], "700 to 800": [6.1, 0.06, 0.4, 0.1, 20.0], "800 to 900": [9.4, 0.122, 1.0, 0.17, 34.8], "900 to 1000": [6.1, 0.141, 0.6, 0.15, 21.1], "1000 to 1100": [1.7, 0.065, 0.1, 0.09, 2.9], "1100 to 1200": [0.5, 0.002, 0.0, 0.02, 0.9], "1200 to 1300": [0.1, 0.003, 0.0, 0.02, 0.1]}}, "dielectric_response": {"method": "Perturbation theory in r²SCAN+rVV10 by our DFT code, on a shifted 2×2×2 mesh, with the ions' part from the harmonic modes at Γ. One soft mode can dominate that part in a cell, so these are medians over cells 2, 3 and 6.", "known_error": "These weren't checked against measurements, and defect levels in a quenched cell's gap can inflate them. In 16 cells the electronic constant was a median 7% above that of a method in VASP, and the static one 11%. In cell 3, the program warned that the k-points may be too few for this response.", "electronic_dielectric_constant": 9.03, "static_dielectric_constant": 12.4, "mean_born_charges_e": {"N": -3.02, "Si": 1.78}}, "run_times": ["r²SCAN+rVV10 relaxation, perturbation theory and Allen–Feldman sums in our DFT code, 3 runs (98 to 102 atoms): 569 to 639 s each on 16 vCPUs (AMD EPYC).", "r²SCAN+rVV10 relaxation, perturbation theory with a field and Allen–Feldman sums in our DFT code, 3 runs (98 to 102 atoms): 793 to 826 s each on 16 vCPUs (AMD EPYC)."]}